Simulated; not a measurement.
{"fragment": "Ir(EtCp)(cod)", "formula": "IrC15H21", "covered_by": "NH*, 6 in the cell, or 3.7 a nm²", "abbreviations": {"EtCp": "ethylcyclopentadienyl, C7H9", "cod": "1,5-cyclooctadiene, C8H12"}, "face": "Ir(111)", "about": "Part of a network of reactions for the thermal atomic layer deposition of Ir on itself. The slab was cut from the crystal at rev-vdW-DF2's lattice (a = 3.859 Å), and is 11.1 Å thick, with its lowest 67% of atoms held. In rev-vdW-DF2's tests of this slab with Cl, CO and an adatom, a finer k-mesh than the energies' moved an energy of adsorption by up to 0.02 eV (1.0%), a wider cell (where the site was the same) by 0.05 eV (2.3%), and more held layers by 0.06 eV (2.9%), where the percentages are of those energies' mean size.", "method": "Plane-wave PAW DFT in our DFT code. rev-vdW-DF2 made the structures and vibrations, from starts that learned potentials proposed, and r²SCAN+rVV10, optB88-vdW and RPBE are single points on those structures. optB88-vdW is close kin to rev-vdW-DF2, so their agreement shows little. RPBE has no dispersion, so it binds large fragments too weakly, to the slab and to each other. A star marks what is adsorbed. Energies are electronic, with no zero-point energy unless they say so. PET-MAD ran with D3 dispersion. The slab is Ir150, with its lowest 100 atoms held, in a cell of 1.61 nm² by 32.5 Å, with a dipole correction. Its k-mesh is 2×2 shifted for structures and 3×3 shifted for energies, which are extrapolated from a Gaussian smearing of 0.2 eV. Each energy had a search for lower electronic states. rev-vdW-DF2's also tested for a magnet, and the other methods have spin only where it found one. In a bond or a structure the slab's atoms are marked (s) and the layer's (l), and z is from the slab's highest atom under the layer alone. Atoms count as bonded within 1.22 times the sum of their covalent radii plus 0.1 Å, and hollows of different stacking aren't told apart. Wavenumbers are with the slab held still, so by the reduced mass the stretch of a bond to one of its atoms is too low, by up to about half where that atom is much the lighter. The layer is held still too, so the stretch of a heavy atom's bond to one of its light atoms can be several times too low. The layer's copies are spectators, and whatever the equation names is added to them. Every structure has that same count, which stay whole on the slab but are arranged anew, and its energy is taken against the layer alone, as its own search arranged it, which needn't be the lowest way. What is added can squeeze the spectators into the rest of a small cell, which can cost more than on a wide face at this coverage. Only a metal atom that is added, bare or in a complex, may bond to spectators, and not if one of its ligands is their like. Any other bond to one counts as another species, and so as another step. Whether such a layer would form, or last at a process's temperature, isn't tested here.", "the_layer_alone_in_rev-vdW-DF2": {"copies_by_their_bonds": {"N to 3 Ir": 6}}, "known_errors": ["Against 9 binding energies of H, O and small molecules on Ru, Rh and Ir, derived from measurements, the mean absolute error was 0.33 eV (29% of the mean size) in rev-vdW-DF2, 0.49 (43%) in r²SCAN+rVV10, 0.33 (29%) in optB88-vdW and 0.29 (25%) in RPBE. In rev-vdW-DF2, all of them were too strong. RPBE's error is mostly that of NH₃ and two alkanes, which it binds too weakly or not at all. In rev-vdW-DF2, 7 differences between them of over 0.2 eV (0.61 on average) were 25% off, and 100% had the right sign. So rev-vdW-DF2 missed our pass mark (0.2 eV and 25%, with differences under 50% off and 85% right in sign). Trends between faces are barely tested. No measured case had a halogen, a precursor or a large ligand, or was on Mo or a compound.", "In all 26 whole reactions that were checked against tabulated enthalpies (of metal halides, carbonyls and RuO₄), all four methods put the way from the gaseous precursor to the film too far uphill, by a mean 1.6 to 1.9 eV a molecule (47% to 57% of the mean size). Their spread doesn't show this error, and how it's shared among the steps is unknown.", "That check is of clean faces. Among spectators only two values were checked, water's binding among O on Ru and CO's barrier to burning among O on Rh (with 0.44 of a layer, against the measured 0.5), and the mean absolute error was 0.18 eV (20% of the mean size) in rev-vdW-DF2, 0.33 (37%) in r²SCAN+rVV10, 0.18 (21%) in optB88-vdW and 0.27 (30%) in RPBE. These are too few for a pass.", "A lower arrangement may exist. A fragment that is no step's reactant has seldom had such a start.", "Of 161 random states and tops on covered faces, a search twice as long from another seed found one lower by over 0.1 eV for 29 (18%), by 1.12 eV at most, and only a higher one for 25. It found one for 1 of the 2 that had none.", "In 14 random cases with no spin in the narrower cells, VASP's r²SCAN+rVV10 gave the saddles' heights over their two ends within 0.008 eV of this program's on average (1.0% of their mean size), and 0.04 eV at worst."], "search": "The learned potential PET-MAD relaxed 56 starts, and then 32 changes to the lowest. The starts brought the free molecule down onto the layer or into a hole in it, or took its poses from the clean face, so a lower form may lie behind a barrier. Another learned potential relaxed the lowest again. DFT relaxed 4 of the proposed structures.", "reaction": "Ir(EtCp)(cod)(g) → Ir(EtCp)(cod)*", "its_energy_eV": {"covered": {"rev-vdW-DF2": -1.13, "r²SCAN+rVV10": -1.4, "optB88-vdW": -1.36, "signs": "differ, but only by RPBE's"}, "clean": {"rev-vdW-DF2": -1.34, "r²SCAN+rVV10": -1.66, "optB88-vdW": -1.46, "RPBE": 0.24}}, "rise_from_the_clean_face_eV": {"rev-vdW-DF2": 0.21, "r²SCAN+rVV10": 0.26, "optB88-vdW": 0.1, "signs": "agree"}, "in_rev-vdW-DF2": {"bonded": "it lies clear of the slab", "bonded_on_the_clean_face": "C to 1 Ir", "bonds_to_the_slab_Å": "none, and the nearest contact is 2.91 Å", "own_bonds_Å": {"C2–C6": 1.53, "Ir1–C9": 2.29, "C6–C9": 1.5, "Ir1–C10": 2.31, "C9–C10": 1.44, "Ir1–C12": 2.29, "C10–C12": 1.42, "Ir1–C14": 2.21, "C12–C14": 1.44, "Ir1–C16": 2.25, "C9–C16": 1.44, "C14–C16": 1.44, "Ir1–C18": 2.12, "Ir1–C20": 2.13, "C18–C20": 1.44, "C20–C22": 1.52, "C22–C25": 1.54, "Ir1–C28": 2.15, "C25–C28": 1.53, "Ir1–C30": 2.12, "C28–C30": 1.44, "C30–C32": 1.52, "C18–C35": 1.53, "C32–C35": 1.54}, "bader_charge_e": -0.0, "bader_charges_e": {"Ir1": 0.51, "C2": 0.02, "C6": 0.07, "C9": -0.09, "C10": -0.12, "C12": -0.1, "C14": -0.12, "C16": -0.1, "C18": -0.09, "C20": -0.09, "C22": 0.04, "C25": 0.04, "C28": -0.11, "C30": -0.09, "C32": 0.06, "C35": 0.05}, "work_function_eV": {"the_layer_alone": 4.24, "with_it": 4.08}, "wavenumbers_cm-1": "20 28 29 42 51 60 70 95 110 126 158 175 206 233 242 259 271 300 309 328 359 394 411 431 488 503 528 575 583 606 624 687 695 772 778 784 803 808 814 823 831 853 871 884 888 890 905 957 967 973 989 993 999 1007 1029 1037 1051 1058 1066 1075 1139 1150 1160 1183 1189 1216 1218 1224 1246 1273 1281 1295 1306 1307 1334 1337 1346 1348 1369 1384 1390 1407 1427 1428 1431 1438 1442 1451 1455 1462 2880 2889 2910 2912 2921 2930 2942 2947 2949 2949 2964 2972 2979 2994 2999 3002 3007 3083 3105 3126 3142", "to_the_nearest_spectators_Å": ["Ir1–H(l) 2.53", "H26–H(l) 2.73", "H21–H(l) 2.73"], "structure_Å": "Ir1 0.00 0.00 4.70; C2 -3.74 -1.16 3.99; H3 -3.67 -1.76 3.07; H4 -4.80 -1.13 4.29; H5 -3.41 -0.14 3.74; C6 -2.89 -1.75 5.12; H7 -3.05 -1.19 6.06; H8 -3.23 -2.78 5.33; C9 -1.42 -1.79 4.82; C10 -0.82 -1.80 3.51; H11 -1.35 -1.71 2.56; C12 0.59 -1.94 3.65; H13 1.31 -1.99 2.83; C14 0.88 -1.99 5.05; H15 1.87 -2.12 5.49; C16 -0.36 -1.94 5.78; H17 -0.48 -2.01 6.86; C18 1.28 1.18 5.91; H19 1.87 0.53 6.56; C20 1.70 1.26 4.53; H21 2.60 0.68 4.26; C22 1.49 2.51 3.70; H23 1.80 2.30 2.66; H24 2.16 3.33 4.04; C25 0.02 2.96 3.69; H26 -0.22 3.38 2.70; H27 -0.15 3.77 4.42; C28 -0.93 1.80 3.98; H29 -1.64 1.59 3.16; C30 -1.38 1.49 5.31; H31 -2.39 1.08 5.41; C32 -0.92 2.24 6.55; H33 -1.29 1.69 7.43; H34 -1.40 3.24 6.59; C35 0.61 2.35 6.62; H36 0.96 3.30 6.18; H37 0.93 2.37 7.68; H(l) 0.27 0.43 2.22; H(l) -1.05 5.94 2.24; H(l) 4.37 1.21 2.25"}, "notes": ["Ir(EtCp)(cod)* is bound differently on the clean face (C to 1 Ir), so the two faces' values are of unlike states."], "run_times": ["a search for a fragment's layers with the learned potential PET-MAD (200 atoms): 5,851 s on 16 vCPUs (AMD EPYC).", "anneals by molecular dynamics, and relaxations with a learned potential, and not DFT (162 atoms): 202 s on one shared H100.", "relaxations with a learned potential, and not DFT, 2 runs (162 to 199 atoms): 1 to 4 s each on one shared H100.", "rev-vdW-DF2 relaxation of a slab in our DFT code, 8 runs (162 to 199 atoms): 219 to 5,254 s each on 16 vCPUs (AMD EPYC, Intel Xeon).", "a run of our DFT code that needed more memory, 3 runs (162 to 199 atoms): 325 to 349 s each on 16 vCPUs (AMD EPYC).", "rev-vdW-DF2 single point on a slab in our DFT code, with a search for lower electronic states, 2 runs (162 atoms): 862 to 880 s each on 32 vCPUs (AMD EPYC).", "a search for a fragment's poses with the learned potential PET-MAD (187 atoms): 888 s on 16 vCPUs (AMD EPYC).", "a search for a fragment's poses among spectators with the learned potential PET-MAD (199 atoms): 1,334 s on 16 vCPUs (Intel Xeon).", "r²SCAN+rVV10 single point on a slab in our DFT code, with a search for lower electronic states, 2 runs (162 to 199 atoms): 1,064 to 1,700 s each on 16 vCPUs (AMD EPYC).", "optB88-vdW single point on a slab in our DFT code, with a search for lower electronic states, 2 runs (162 to 199 atoms): 295 to 341 s each on 16 vCPUs (AMD EPYC).", "RPBE single point on a slab in our DFT code, with a search for lower electronic states, 2 runs (162 to 199 atoms): 213 to 247 s each on 16 vCPUs (AMD EPYC).", "rev-vdW-DF2 single point on a slab in our DFT code, with a search for lower electronic states (162 atoms): 137 s on 16 vCPUs (AMD EPYC).", "a run of our DFT code that needed more memory (199 atoms): 813 s on 32 vCPUs (AMD EPYC).", "rev-vdW-DF2 single point on a slab in our DFT code, with a search for lower electronic states (199 atoms): 3,972 s on 60 vCPUs (Intel Xeon).", "rev-vdW-DF2 force constants of an adsorbate by finite differences in our DFT code, 7 runs (199 atoms): 1,746 to 2,770 s each on 16 vCPUs (AMD EPYC, Intel Xeon)."]}